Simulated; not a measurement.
{"series": "Gases in amorphous La₂Hf₂O₇", "what_changes": "the gas", "about": "These values are gathered from the members' own records, and the series may have further members that aren't given here. A pair of members is compared in the methods that have both. The methods disagree on it if two put it in opposite orders, each by more than any stated margin, and it's otherwise too close to tell if one is within that margin. Signs are counted likewise. A percentage is null where the mean size is within the margin. Agreement between methods doesn't show that they're right.", "quantities": [{"quantity": "the energy of solution at the lowest site, above the free gas, in eV", "methods_and_checks": ["Plane-wave PAW DFT in VASP 6.6.1, at Γ, as medians over up to five periodic amorphous cells of about 100 to 150 atoms, each with one whole, neutral molecule or atom of the gas. The cells were quenched by a learned potential, or built by bond switching with an assumed chemistry, and then relaxed by DFT. A learned potential proposed the sites and paths, with N₂ standing in for O₂ and NO, and r²SCAN+rVV10 converged those that decide. The other methods are single points at its structures, and r²SCAN alone lacks long-range dispersion. There is no zero-point or thermal term. Only the whole gas is followed. One that reacts with a film may be held more tightly, or pass through in another form, which these values leave out. r²SCAN+rVV10's medians, with zero-point energy, were compared with measurements by marks that were set beforehand. For He, Ne, H₂, O₂, Ar and N₂ in plain, melt-quenched amorphous SiO₂ they're 0.07 eV from silica glass's heats of solution on average, and five bind too strongly. That passes the mark of 0.1 eV, but is 64% of their mean size, so it shows little more than that they're small. SiO₂ of ordinary density that was built by bond switching does the same. No other member was checked."], "members": [{"member": "He", "note": "In 2 of 5 cells, r²SCAN+rVV10 gives 0.24 and 0.11. Doubts: a relaxation failed.", "r²SCAN+rVV10": 0.17, "rev-vdW-DF2": 0.22, "PBE0-D3(BJ)": 0.18, "r²SCAN": 0.24}, {"member": "H₂O", "note": "In 2 of 5 cells, r²SCAN+rVV10 gives -0.57 and -1.02. Doubts: the gas often reacted with the film in the learned potential; a relaxation failed.", "r²SCAN+rVV10": -0.8, "rev-vdW-DF2": -0.58, "PBE0-D3(BJ)": -0.7, "r²SCAN": -0.51}], "agreement": {"margin": 0.05, "all methods but r²SCAN": {"on_each_member's_sign": {"agree": 2, "disagree": 0}, "on_each_pair's_order": {"agree": 1, "disagree": 0}}, "all methods": {"on_each_member's_sign": {"agree": 2, "disagree": 0}, "on_each_pair's_order": {"agree": 1, "disagree": 0}}, "rev-vdW-DF2 against r²SCAN+rVV10": {"on_each_member's_sign": {"agree": 2, "disagree": 0}, "on_each_pair's_order": {"agree": 1, "disagree": 0}, "mean_difference": 0.135, "mean_absolute_difference_as_percent_of_the_mean_size": 27.8, "mean_absolute_difference_in_changes_between_members_as_percent_of_their_mean_size": 17.5}, "PBE0-D3(BJ) against r²SCAN+rVV10": {"on_each_member's_sign": {"agree": 2, "disagree": 0}, "on_each_pair's_order": {"agree": 1, "disagree": 0}, "mean_difference": 0.055, "mean_absolute_difference_as_percent_of_the_mean_size": 11.3, "mean_absolute_difference_in_changes_between_members_as_percent_of_their_mean_size": 9.3}, "r²SCAN against r²SCAN+rVV10": {"on_each_member's_sign": {"agree": 2, "disagree": 0}, "on_each_pair's_order": {"agree": 1, "disagree": 0}, "mean_difference": 0.18, "mean_absolute_difference_as_percent_of_the_mean_size": 37.1, "mean_absolute_difference_in_changes_between_members_as_percent_of_their_mean_size": 22.7}}}]}